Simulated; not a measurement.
{"what": "Decomposition of Ta(N(CH3)2)5 in the gas", "formula": "TaC10H30N5", "about": "The first step by which one uncharged molecule falls into two, in the gas, which competes with atomic layer deposition. Routes of several steps, chains of radicals, reactions between molecules and those on surfaces weren't searched, and any of them can be far faster. The molecule is a precursor, a co-reactant or a possible by-product of a cycle that deposits a conductor, and may never have been made. Formulas show which atoms are joined, and no multiple bonds.", "method": {"program": "The DFT code, in Gaussian basis sets, with all electrons and scalar relativity (X2C), but for the values that are marked as in plane waves.", "search": "The learned potential OrbMol-v2 searched each species' shapes, conformers and spins. It also ranked the breaking of every bond outside a ring, and the usual eliminations, in which an atom or group moves through a ring of up to six to another that then leaves. It sought the saddles of up to six with low products. DFT followed the loss of each ligand from a metal, and what the potential found likeliest of the rest. Retro-ene steps, those that break two bonds of a ring, and most within one alkyl group weren't searched.", "structures": "The lowest few forms of each low spin, and the saddles, were relaxed in PBE0-D3(BJ), which also gave the harmonic vibrations. That used x2c-TZVPPall on C and H, and the energies' basis on other atoms.", "energies": "Single points on those structures, each with a search for lower electronic states, in x2c-TZVPPall (quadruple zeta from K on) with added diffuse functions, and with no counterpoise correction. Open shells are unrestricted, and so is a singlet where that lowers it. Each species has the spin that is lowest in ωB97M-V, which is the main method, and a saddle has the molecule's. ωB97M(2) is a double hybrid, which can fail badly for a partly filled d shell.", "plane_waves": "Four functionals that are used on metals' surfaces are shown for comparison, and enter no rate. They are PAW single points on the same structures and spins, with 10 Å or more between periodic images, and cutoffs centred on 510 or 570 eV. RPBE has no dispersion, and optB88-vdW is close kin to rev-vdW-DF2, so their agreement shows little.", "thermal_terms": "An ideal gas of rigid rotors with unscaled harmonic vibrations, in one conformer. The entropy of modes under about 100 cm⁻¹ is damped by Grimme's formula. All the methods share these terms, and the spin–orbit shift.", "charges_and_bond_orders": "Intrinsic charges come from the DFT code's own form of intrinsic atomic orbitals, and bond orders are Wiberg–Mayer indices in similar orbitals.", "rates": "A channel with a saddle has transition-state theory's rate, with no tunnelling. One without is a rough ceiling, as no path was calculated: the equilibrium constant, times the rate at which its products would rejoin at every collision of hard spheres 5 Å across. That ceiling and kT/h cap every channel. A barrier to rejoining, a change of spin or the need to line up can make the real rate lower by powers of ten. Each is then slowed to 100 Pa of N2 by Lindemann and Hinshelwood's formula, with strong collisions and harmonic states. They're forward rates alone, and an error of 10 kJ/mol changes one 8-fold at 300 °C. The shared entropies' error can be tenfold too, and isn't in the spread."}, "check_against_measurements": "A check on 9 measured activation energies (of β-hydride elimination from alkyls of B, Al and Ga, and of the decay of SiH4, Si2H6 and GeH4) missed its marks, as only 5 gave a saddle in PBE0. With ωB97M-V added for such saddles, 9 of the same cases give one, and ωB97M-V is off by a mean of 10 kJ/mol (6.3%), and most on Si2H6, whose saddle lies under its products. Its changes between like molecules are 83% off, and too few are clear for a verdict. On 30 measured transition metals' bond enthalpies (nearly all to F, Cl or methyl, and none of them to Zr or Hf), ωB97M-V is off by a mean of 18 kJ/mol (4.8%), and passes the marks that were set beforehand. Those had too few cases like this molecule's fastest channel to check it. Against 5 measured rates of silanes' and aluminium alkyls' eliminations at high pressure, the rates were off by a mean factor of 18.1 in ωB97M-V, 19.8 in PBE0-D3(BJ) and 86.0 in r²SCAN-D4. As free-energy barriers, in ωB97M-V, 8 differences between them of over 0.2 eV (0.68 on average) were 29% off, and 100% had the right sign. So ωB97M-V missed our pass mark (tenfold, with differences under 50% off and 85% right in sign). No transition metal's rate was checked, nor the slowing at low pressure.", "searched": {"starts_of_the_molecule": 44, "channels_ranked_by_the_learned_potential": 6, "saddles_sought": 2, "saddles_that_it_found": 2}, "channels": [{"reaction": "Ta(N(CH3)2)5 → Ta(CH3NCH2)(N(CH3)2)3 + HN(CH3)2", "how": "H moves from C to N through a ring of 5 atoms, and the bond between that N and Ta breaks", "products_less_the_molecule": {"enthalpy_at_298_K_kJ_per_mol": {"ωB97M-V": 100.6, "PBE0-D3(BJ)": 92.1, "r²SCAN-D4": 103.1, "ωB97M(2)": 104.4}, "agreement": "They agree on its sign, and span 12 kJ/mol, or 12% of ωB97M-V's.", "the_same_in_plane_waves": {"rev-vdW-DF2": 97.2, "r²SCAN+rVV10": 107.1, "optB88-vdW": 107.6, "RPBE": 17.2}, "spin–orbit_shift_within_those_kJ_per_mol (self-consistent two-component PBE0's)": -0.2, "PBE0-D3(BJ)_entropy_at_298_K_and_1_bar_J_per_mol_K": 204}, "saddle": {"notes": "It's the lowest of 40 tries with the learned potential, refined in PBE0-D3(BJ). Only the potential's own saddle, which lies close by, was followed downhill to both sides.", "over_the_molecule": {"enthalpy_at_298_K_kJ_per_mol": {"ωB97M-V": 143.6, "PBE0-D3(BJ)": 127.2, "r²SCAN-D4": 130.7, "ωB97M(2)": 143.7}, "agreement": "They agree on its sign, and span 16 kJ/mol, or 11% of ωB97M-V's.", "the_same_in_plane_waves": {"rev-vdW-DF2": 122.5, "r²SCAN+rVV10": 130.2, "optB88-vdW": 130.0, "RPBE": 122.8}, "spin–orbit_shift_within_those_kJ_per_mol (self-consistent two-component PBE0's)": 0.2, "PBE0-D3(BJ)_entropy_at_298_K_and_1_bar_J_per_mol_K": 16}, "in_PBE0-D3(BJ)": {"imaginary_wavenumber_cm⁻¹": 1446, "breaking": [{"bond": "C–H", "length_Å": 1.418, "PBE0_order": 0.44}, {"bond": "Ta–N", "length_Å": 2.277, "PBE0_order": 0.43}], "forming": [{"bond": "N–H", "length_Å": 1.358, "PBE0_order": 0.37}], "atoms_Å": "Ta 0.000 0.000 0.000; C 1.893 -2.526 0.186; H 2.495 -2.762 1.075; H 2.515 -1.952 -0.499; H 1.657 -3.485 -0.303; N 0.709 -1.798 0.539; C -0.137 -2.534 1.443; H -0.468 -3.491 1.013; H 0.377 -2.755 2.390; H -1.038 -1.964 1.696; C 1.402 0.597 2.559; H 1.416 -0.167 3.351; H 2.195 0.352 1.851; H 1.657 1.557 3.030; N 0.115 0.662 1.906; C -0.907 1.010 2.855; H -0.917 0.307 3.702; H -1.891 0.989 2.393; H -0.745 2.012 3.280; C -1.398 -0.329 -2.879; H -1.101 0.722 -2.835; H -1.171 -0.700 -3.889; H -2.489 -0.362 -2.760; N -0.707 -1.092 -1.869; C -0.973 -2.500 -1.992; H -0.770 -2.863 -3.011; H -2.024 -2.749 -1.774; H -0.350 -3.066 -1.302; C -2.091 2.192 0.074; H -2.606 2.579 -0.817; H -1.154 2.739 0.187; H -2.722 2.434 0.942; N -1.849 0.777 -0.047; C -3.067 0.019 -0.113; H -2.857 -1.035 -0.305; H -3.727 0.379 -0.915; H -3.639 0.084 0.826; C 1.642 0.260 -1.736; H 1.509 0.687 -2.740; H 0.583 -0.669 -1.898; H 2.641 -0.179 -1.652; N 1.321 1.199 -0.693; C 2.006 2.443 -0.528; H 1.871 3.090 -1.403; H 3.084 2.283 -0.397; H 1.624 2.963 0.351"}}, "forward_rate_at_300_°C": {"log10_per_s_in_100_Pa_of_N2": {"ωB97M-V": 0.7, "PBE0-D3(BJ)": 2.2, "r²SCAN-D4": 1.9, "ωB97M(2)": 0.7}, "in_ωB97M-V": {"at_high_pressure": {"log10_per_s": 0.7, "Arrhenius_energy_kJ_per_mol": 146, "log10_of_the_prefactor_per_s": 14.0}, "log10_of_the_share_of_10_Pa_of_this_reactant_that_this_step_alone_would_split_at_equilibrium": 0.0}}}, {"reaction": "Ta(N(CH3)2)5 → TaH(N(CH3)2)4 + CH3NCH2", "how": "H moves from C to Ta through a ring of 4 atoms, and the bond between that Ta and N breaks", "products_less_the_molecule": {"enthalpy_at_298_K_kJ_per_mol": {"ωB97M-V": 156.6, "PBE0-D3(BJ)": 163.3, "r²SCAN-D4": 161.7, "ωB97M(2)": 161.5}, "agreement": "They agree on its sign, and span 7 kJ/mol, or 4% of ωB97M-V's.", "the_same_in_plane_waves": {"rev-vdW-DF2": 148.1, "r²SCAN+rVV10": 165.3, "optB88-vdW": 150.7, "RPBE": 81.9}, "spin–orbit_shift_within_those_kJ_per_mol (self-consistent two-component PBE0's)": -0.3, "PBE0-D3(BJ)_entropy_at_298_K_and_1_bar_J_per_mol_K": 196}, "saddle": {"notes": "It's the lowest of 40 tries with the learned potential, refined in PBE0-D3(BJ). It was followed downhill to both sides in PBE0-D3(BJ). In ωB97M-V's enthalpy it lies below the separate products.", "over_the_molecule": {"enthalpy_at_298_K_kJ_per_mol": {"ωB97M-V": 152.0, "PBE0-D3(BJ)": 160.6, "r²SCAN-D4": 156.6, "ωB97M(2)": 152.0}, "agreement": "They agree on its sign, and span 9 kJ/mol, or 6% of ωB97M-V's.", "the_same_in_plane_waves": {"rev-vdW-DF2": 145.3, "r²SCAN+rVV10": 156.5, "optB88-vdW": 142.9, "RPBE": 149.3}, "spin–orbit_shift_within_those_kJ_per_mol (self-consistent two-component PBE0's)": 0.2, "PBE0-D3(BJ)_entropy_at_298_K_and_1_bar_J_per_mol_K": 3}, "in_PBE0-D3(BJ)": {"imaginary_wavenumber_cm⁻¹": 163, "breaking": [{"bond": "C–H", "length_Å": 2.058, "PBE0_order": 0.12}, {"bond": "Ta–N", "length_Å": 2.52, "PBE0_order": 0.23}], "forming": [{"bond": "Ta–H", "length_Å": 1.836, "PBE0_order": 0.61}], "atoms_Å": "Ta 0.000 0.000 0.000; C 2.259 -1.950 0.266; H 3.043 -1.919 1.037; H 2.560 -1.281 -0.540; H 2.251 -2.974 -0.137; N 0.969 -1.587 0.814; C 0.613 -2.515 1.853; H 0.552 -3.545 1.469; H 1.370 -2.528 2.653; H -0.350 -2.256 2.286; C 1.914 0.702 2.725; H 1.721 -0.086 3.461; H 2.593 0.315 1.967; H 2.417 1.533 3.227; N 0.703 1.197 2.104; C -0.408 0.910 2.666; H -0.466 0.310 3.580; H -1.099 -0.533 1.371; H -1.320 1.372 2.311; C -1.341 -0.452 -2.687; H -1.558 0.596 -2.496; H -0.740 -0.523 -3.606; H -2.284 -0.980 -2.878; N -0.638 -1.044 -1.567; C -0.403 -2.446 -1.833; H 0.257 -2.581 -2.702; H -1.347 -2.955 -2.066; H 0.048 -2.933 -0.973; C -1.302 2.780 -0.240; H -1.930 3.221 -1.027; H -0.263 3.017 -0.460; H -1.571 3.287 0.701; N -1.503 1.353 -0.161; C -2.893 1.047 0.056; H -3.059 -0.029 0.048; H -3.520 1.499 -0.726; H -3.263 1.437 1.019; C 2.008 0.818 -2.045; H 1.910 1.683 -2.716; H 1.465 -0.016 -2.489; H 3.075 0.551 -2.020; N 1.517 1.135 -0.715; C 2.274 2.247 -0.198; H 2.251 3.088 -0.906; H 3.332 1.984 -0.058; H 1.867 2.586 0.751"}}, "forward_rate_at_300_°C": {"log10_per_s_in_100_Pa_of_N2": {"ωB97M-V": -0.7, "PBE0-D3(BJ)": -1.5, "r²SCAN-D4": -1.2, "ωB97M(2)": -0.7}, "in_ωB97M-V": {"at_high_pressure": {"log10_per_s": -0.7, "Arrhenius_energy_kJ_per_mol": 154, "log10_of_the_prefactor_per_s": 13.3}, "log10_of_the_share_of_10_Pa_of_this_reactant_that_this_step_alone_would_split_at_equilibrium": -0.2}}}, {"reaction": "Ta(N(CH3)2)5 → Ta(N(CH3)2)4 + N(CH3)2", "how": "a ligand leaves the metal", "products_less_the_molecule": {"enthalpy_at_298_K_kJ_per_mol": {"ωB97M-V": 277.0, "PBE0-D3(BJ)": 266.2, "r²SCAN-D4": 273.4, "ωB97M(2)": 298.1}, "agreement": "They agree on its sign, and span 32 kJ/mol, or 12% of ωB97M-V's.", "the_same_in_plane_waves": {"rev-vdW-DF2": 288.3, "r²SCAN+rVV10": 276.9, "optB88-vdW": 291.3, "RPBE": 186.2}, "spin–orbit_shift_within_those_kJ_per_mol (self-consistent two-component PBE0's)": -0.5, "PBE0-D3(BJ)_entropy_at_298_K_and_1_bar_J_per_mol_K": 222}, "ceiling_on_the_forward_rate_at_300_°C": {"log10_per_s_in_100_Pa_of_N2": {"ωB97M-V": -4.3, "PBE0-D3(BJ)": -3.3, "r²SCAN-D4": -3.9, "ωB97M(2)": -6.2}, "in_ωB97M-V": {"at_high_pressure": {"log10_per_s": -4.3, "Arrhenius_energy_kJ_per_mol": 268, "log10_of_the_prefactor_per_s": 20.1}, "log10_of_the_share_of_10_Pa_of_this_reactant_that_this_step_alone_would_split_at_equilibrium": -5.0}}}], "these_channels_together": {"conditions": "10 Pa of the vapour in 100 Pa of N2. In ωB97M-V at 300 °C the fastest is Ta(N(CH3)2)5 → Ta(CH3NCH2)(N(CH3)2)3 + HN(CH3)2, which has the rate of its saddle. It's for single molecules, with no oligomer counted.", "fastest_of_them_at_300_°C": "the same in every method", "log10_of_the_forward_rate_per_s": {"100 °C": {"ωB97M-V": -6.4, "PBE0-D3(BJ)": -4.1, "r²SCAN-D4": -4.6, "ωB97M(2)": -6.4}, "200 °C": {"ωB97M-V": -2.1, "PBE0-D3(BJ)": -0.3, "r²SCAN-D4": -0.7, "ωB97M(2)": -2.1}, "300 °C": {"ωB97M-V": 0.7, "PBE0-D3(BJ)": 2.2, "r²SCAN-D4": 1.9, "ωB97M(2)": 0.7}, "400 °C": {"ωB97M-V": 2.7, "PBE0-D3(BJ)": 3.9, "r²SCAN-D4": 3.7, "ωB97M(2)": 2.7}}, "spread_across_methods_in_powers_of_ten": {"100 °C": 2.3, "200 °C": 1.8, "300 °C": 1.5, "400 °C": 1.3}, "°C_at_which_the_forward_rate_reaches_0.01_per_s": {"ωB97M-V": 205, "PBE0-D3(BJ)": 150, "r²SCAN-D4": 160, "ωB97M(2)": 205}, "°C_at_which_Ta(N(CH3)2)5 → Ta(CH3NCH2)(N(CH3)2)3 + HN(CH3)2_alone_would_split_1%_of_10_Pa_of_its_reactant_at_equilibrium": {"ωB97M-V": "under 25", "PBE0-D3(BJ)": "under 25", "r²SCAN-D4": "under 25", "ωB97M(2)": "under 25"}}, "species": [{"species": "Ta(N(CH3)2)5", "spin_in_ωB97M-V": "singlet", "in_PBE0-D3(BJ)": {"ligands": [{"ligand": "N(CH3)2", "count": 2, "distances_Å": {"Ta–N": [2.022]}, "summed_bond_order": 0.9, "intrinsic_charge_e": -0.32}, {"ligand": "N(CH3)2", "count": 2, "distances_Å": {"Ta–N": [2.039]}, "summed_bond_order": 0.9, "intrinsic_charge_e": -0.32}, {"ligand": "N(CH3)2", "count": 1, "distances_Å": {"Ta–N": [1.98]}, "summed_bond_order": 1.0, "intrinsic_charge_e": -0.27}], "centre's_charge_e": {"intrinsic": 1.53, "Bader": 2.69}, "dipole_moment_D": 0.73, "highest_filled_level_eV": -5.48, "orbital_gap_eV": 5.19, "zero_point_energy_kJ_per_mol": 1076.7, "entropy_at_298_K_J_per_mol_K": 671, "atoms_Å": "Ta 0.000 0.000 0.000; C 1.816 -2.424 -0.111; H 2.744 -2.557 0.462; H 2.063 -1.877 -1.023; H 1.476 -3.426 -0.412; N 0.832 -1.717 0.670; C 0.472 -2.456 1.848; H -0.016 -3.412 1.602; H 1.356 -2.701 2.455; H -0.216 -1.881 2.469; C 1.372 0.558 2.623; H 1.328 -0.169 3.447; H 2.173 0.249 1.950; H 1.654 1.525 3.064; N 0.110 0.663 1.925; C -0.927 1.037 2.850; H -0.985 0.329 3.692; H -1.896 1.054 2.359; H -0.741 2.028 3.289; C -1.225 -0.445 -2.715; H -1.033 0.627 -2.667; H -0.754 -0.834 -3.629; H -2.309 -0.587 -2.826; N -0.708 -1.123 -1.546; C -1.011 -2.528 -1.627; H -0.521 -3.000 -2.491; H -2.092 -2.696 -1.749; H -0.690 -3.045 -0.725; C -1.794 2.439 0.098; H -2.256 2.931 -0.770; H -0.792 2.853 0.220; H -2.379 2.731 0.983; N -1.749 1.011 -0.091; C -3.070 0.458 -0.209; H -3.023 -0.610 -0.426; H -3.639 0.946 -1.014; H -3.656 0.587 0.715; C 1.991 0.764 -2.169; H 1.847 1.586 -2.882; H 1.543 -0.134 -2.592; H 3.073 0.597 -2.075; N 1.403 1.080 -0.887; C 1.975 2.289 -0.335; H 1.793 3.148 -0.995; H 3.062 2.190 -0.218; H 1.548 2.511 0.641"}}, {"species": "Ta(N(CH3)2)4", "spin_in_ωB97M-V": "doublet", "spins_relaxed_in_DFT": ["doublet"], "in_PBE0-D3(BJ)": {"ligands": [{"ligand": "N(CH3)2", "count": 4, "distances_Å": {"Ta–N": [1.99]}, "summed_bond_order": 0.96, "intrinsic_charge_e": -0.33}], "centre's_charge_e": {"intrinsic": 1.3, "Bader": 2.31}, "atoms_Å": "Ta 0.000 0.000 0.000; C 0.829 -2.558 -1.411; H 0.695 -2.639 -2.499; H 1.596 -3.291 -1.123; H -0.108 -2.854 -0.934; N 1.204 -1.221 -1.010; C 2.423 -0.796 -1.658; H 3.270 -1.440 -1.381; H 2.677 0.226 -1.369; H 2.338 -0.826 -2.754; C 2.381 1.113 1.528; H 2.751 0.132 1.220; H 2.353 1.133 2.627; H 3.120 1.863 1.210; N 1.084 1.373 0.949; C 0.560 2.650 1.375; H 1.208 3.477 1.051; H 0.474 2.716 2.470; H -0.432 2.821 0.950; C -2.320 -0.688 1.841; H -2.251 -0.434 2.909; H -3.067 -1.489 1.746; H -2.705 0.187 1.313; N -1.043 -1.089 1.299; C -0.499 -2.224 2.009; H 0.477 -2.500 1.603; H -0.373 -2.015 3.081; H -1.155 -3.102 1.925; C -0.893 2.131 -1.971; H 0.058 2.534 -1.616; H -0.798 1.938 -3.049; H -1.654 2.915 -1.848; N -1.246 0.937 -1.237; C -2.485 0.369 -1.714; H -2.440 0.123 -2.785; H -2.723 -0.548 -1.170; H -3.324 1.066 -1.576"}}, {"species": "N(CH3)2", "spin_in_ωB97M-V": "doublet", "in_PBE0-D3(BJ)": {"bond_lengths_Å": {"C–H": [1.09, 1.1], "C–N": [1.43]}, "atoms_Å": "C 0.000 0.000 0.000; H 0.303 0.885 -0.580; H 0.842 -0.690 0.051; H -0.813 -0.475 -0.570; N -0.434 0.366 1.310; C -1.540 1.269 1.267; H -2.394 0.826 0.733; H -1.858 1.538 2.274; H -1.280 2.189 0.720"}}, {"species": "Ta(CH3NCH2)(N(CH3)2)3", "spin_in_ωB97M-V": "singlet", "spins_relaxed_in_DFT": ["singlet"], "in_PBE0-D3(BJ)": {"ligands": [{"ligand": "CH3NCH2", "count": 1, "distances_Å": {"Ta–C": [2.168], "Ta–N": [1.925]}, "summed_bond_order": 1.82, "intrinsic_charge_e": -0.55}, {"ligand": "N(CH3)2", "count": 2, "distances_Å": {"Ta–N": [1.999]}, "summed_bond_order": 0.94, "intrinsic_charge_e": -0.31}, {"ligand": "N(CH3)2", "count": 1, "distances_Å": {"Ta–N": [1.982]}, "summed_bond_order": 0.97, "intrinsic_charge_e": -0.29}], "centre's_charge_e": {"intrinsic": 1.43, "Bader": 2.53}, "atoms_Å": "Ta 0.000 0.000 0.000; C -1.927 -0.868 0.482; H -2.671 -1.134 -0.279; H -2.399 -0.610 1.438; N -0.769 -1.679 0.542; C -0.697 -3.074 0.827; H -1.342 -3.650 0.150; H 0.328 -3.435 0.714; H -1.026 -3.291 1.851; C 1.218 -1.957 -2.062; H 0.242 -2.416 -1.912; H 1.304 -1.672 -3.120; H 1.987 -2.719 -1.869; N 1.380 -0.820 -1.191; C 2.678 -0.207 -1.353; H 3.483 -0.934 -1.173; H 2.822 0.195 -2.366; H 2.817 0.613 -0.643; C 1.731 0.097 2.428; H 1.308 0.064 3.441; H 1.828 -0.932 2.074; H 2.741 0.522 2.502; N 0.902 0.873 1.533; C 0.750 2.240 1.969; H 0.103 2.791 1.287; H 0.305 2.292 2.972; H 1.720 2.753 2.015; C -2.220 1.767 -1.431; H -2.912 1.048 -1.001; H -2.513 2.771 -1.094; H -2.328 1.751 -2.525; N -0.876 1.461 -1.030; C 0.082 2.372 -1.618; H 1.107 2.134 -1.308; H 0.061 2.338 -2.716; H -0.109 3.409 -1.310"}}, {"species": "HN(CH3)2", "spin_in_ωB97M-V": "singlet", "in_PBE0-D3(BJ)": {"bond_lengths_Å": {"C–H": [1.09, 1.1], "C–N": [1.45], "N–H": [1.01]}, "atoms_Å": "C 0.000 0.000 0.000; H -0.868 -0.658 0.091; H -0.229 0.743 -0.765; H 0.844 -0.614 -0.354; N 0.241 0.653 1.266; H 0.952 1.363 1.157; C 0.626 -0.271 2.308; H 1.496 -0.897 2.051; H -0.209 -0.944 2.522; H 0.853 0.274 3.225"}}, {"species": "TaH(N(CH3)2)4", "spin_in_ωB97M-V": "singlet", "in_PBE0-D3(BJ)": {"ligands": [{"ligand": "N(CH3)2", "count": 2, "distances_Å": {"Ta–N": [1.985]}, "summed_bond_order": 0.98, "intrinsic_charge_e": -0.28}, {"ligand": "N(CH3)2", "count": 2, "distances_Å": {"Ta–N": [2.016]}, "summed_bond_order": 0.95, "intrinsic_charge_e": -0.29}, {"ligand": "H", "count": 1, "distances_Å": {"Ta–H": [1.773]}, "summed_bond_order": 0.8, "intrinsic_charge_e": -0.28}], "centre's_charge_e": {"intrinsic": 1.4, "Bader": 2.56}, "atoms_Å": "Ta 0.000 0.000 0.000; C 0.986 1.101 -2.632; H 0.813 2.126 -2.989; H 1.184 0.476 -3.513; H 1.885 1.118 -2.015; N -0.147 0.611 -1.883; C -1.354 0.618 -2.676; H -1.237 0.010 -3.583; H -2.192 0.224 -2.102; H -1.610 1.637 -2.997; C -1.218 -2.439 -1.093; H -2.013 -2.463 -1.851; H -0.269 -2.292 -1.614; H -1.187 -3.431 -0.621; N -1.451 -1.395 -0.116; C -2.702 -1.607 0.558; H -3.544 -1.617 -0.151; H -2.873 -0.820 1.289; H -2.719 -2.577 1.078; C 1.606 1.722 1.935; H 2.497 2.363 1.872; H 0.961 2.138 2.722; H 1.923 0.728 2.252; N 0.929 1.668 0.659; C 0.531 2.998 0.258; H -0.153 3.456 0.986; H 1.408 3.655 0.176; H 0.028 2.978 -0.709; C 2.842 -1.006 0.178; H 3.234 -1.801 -0.470; H 3.474 -0.974 1.077; H 2.959 -0.053 -0.338; N 1.459 -1.241 0.523; C 1.298 -2.475 1.257; H 1.669 -3.332 0.678; H 1.862 -2.450 2.199; H 0.249 -2.646 1.494; H -1.200 0.502 1.205"}}, {"species": "CH3NCH2", "spin_in_ωB97M-V": "singlet", "in_PBE0-D3(BJ)": {"bond_lengths_Å": {"C–H": [1.09, 1.1], "C–N": [1.26, 1.44]}, "atoms_Å": "C 0.000 0.000 0.000; H 0.490 0.944 -0.275; H -1.029 0.052 0.350; N 0.572 -1.117 -0.072; C 1.933 -1.149 -0.540; H 2.561 -1.608 0.227; H 1.991 -1.792 -1.421; H 2.336 -0.158 -0.790"}}], "relaxed_again_in_plane_waves": {"method": "From the same search, relaxed in rev-vdW-DF2 with the spin held, and with vibrations by finite differences. Its entropy is harmonic, at 1 bar, with softer modes raised to 50 cm⁻¹.", "species": [{"species": "Ta(N(CH3)2)5", "in_rev-vdW-DF2": {"spin": "singlet", "entropy_at_298_K_J_per_mol_K": 693, "wavenumbers_cm⁻¹_(imaginary_as_negative)": "23 46 75 80 83 98 104 107 122 136 146 150 179 200 202 208 212 214 220 224 227 233 234 244 249 256 258 283 296 306 315 322 325 338 348 366 368 509 514 516 526 538 935 939 942 950 973 1031 1031 1040 1042 1042 1058 1062 1064 1068 1070 1113 1115 1116 1117 1117 1131 1133 1135 1148 1154 1220 1225 1230 1235 1240 1378 1379 1382 1385 1387 1401 1402 1405 1406 1411 1419 1419 1420 1421 1428 1430 1434 1435 1435 1439 1441 1441 1444 1447 1448 1456 1457 1459 1462 1463 2839 2840 2846 2846 2847 2850 2858 2859 2865 2866 2867 2870 2871 2872 2878 2878 2891 2891 2896 2905 2998 2999 3003 3003 3003 3004 3031 3031 3042 3043"}}]}, "run_times": ["search over shapes, conformers and spins, with the learned potential OrbMol-v2, 4 runs (36 to 46 atoms): 364 to 784 s each on 16 vCPUs (AMD EPYC, Intel Xeon).", "rev-vdW-DF2 relaxations and vibrations in plane waves, in the DFT code (46 atoms): 2,518 s on 16 vCPUs (AMD EPYC).", "single points in four functionals in plane waves, in the DFT code, 7 runs (36 to 46 atoms): 154 to 276 s each on 16 vCPUs (AMD EPYC).", "PBE0-D3(BJ) relaxations and vibrations, in the DFT code, 4 runs (36 to 46 atoms): 872 to 1,628 s each on 16 vCPUs (AMD EPYC, Intel Xeon).", "single points in four functionals, with PBE0's charges and bond orders, in the DFT code, 6 runs (36 to 46 atoms): 283 to 558 s each on 16 vCPUs (AMD EPYC).", "survey of the ways to fall apart, with the learned potential OrbMol-v2 (46 atoms): 298 s on 16 vCPUs (AMD EPYC).", "PBE0 single points without and with spin–orbit coupling, in the DFT code, 6 runs (36 to 46 atoms): 37 to 278 s each on 16 vCPUs (AMD EPYC).", "search over shapes, conformers and spins, with the learned potential OrbMol-v2, 3 runs (8 to 10 atoms): 13 to 23 s each on 4 vCPUs (AMD EPYC, Intel Xeon).", "PBE0-D3(BJ) relaxations and vibrations, in the DFT code, 3 runs (8 to 10 atoms): 13 to 37 s each on 4 vCPUs (AMD EPYC).", "single points in four functionals, with PBE0's charges and bond orders, in the DFT code, 3 runs (8 to 10 atoms): 17 to 22 s each on 4 vCPUs (AMD EPYC).", "PBE0 single points without and with spin–orbit coupling, in the DFT code, 3 runs (8 to 10 atoms): 5 to 10 s each on 4 vCPUs (AMD EPYC).", "single points in four functionals in plane waves, in the DFT code, 3 runs (8 to 10 atoms): 61 to 91 s each on 8 vCPUs (AMD EPYC).", "search for a saddle point, with the learned potential OrbMol-v2, 2 runs (46 atoms): 2,430 to 2,479 s each on 16 vCPUs (AMD EPYC).", "PBE0-D3(BJ) saddle search and vibrations, in the DFT code, 2 runs (46 atoms): 918 to 2,883 s each on 16 vCPUs (AMD EPYC)."]}